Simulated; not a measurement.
{"formula": "La", "space_group": "Im-3m", "property": "phonon-limited electrical resistivity", "method": {"name": "An attempt at harmonic phonons and their coupling to the electrons by linear response in r²SCAN, without spin–orbit coupling", "program": "dft", "known_error": "In our tests, several metals that have been made had an imaginary phonon in PBEsol, and of the 48 that didn't, three had one in r²SCAN."}, "notes": ["The run wasn't on the structure given, but on the one to which it relaxes again in r²SCAN without moments."], "caution": "The crystal's structure or ground state is in some doubt; see the notes after the results.", "values": {"resistivity_300K_microohm_cm": null}, "structure": {"cell": {"a": 4.246}, "sites": [["La", "2a", 0, 0, 0]], "relaxed_in": "r²SCAN", "starting_structure": "a calculated one from the Materials Project"}, "ground_state": {"method": "r²SCAN", "program": "dft", "energy_above_hull_meV_per_atom": 102, "magnetic_order": "ferromagnetic"}, "notes_on_the_results": {"notes": ["No value is given. The ground state has moments, which a run in PBEsol didn't keep, and this calculation is of the crystal without them.", "In r²SCAN it has an imaginary harmonic phonon, of 6.9i meV at q = (0.5, 0.5, 0.5) in the reciprocal axes of the cell that is given. The crystal may distort, or be held by its atoms' own motion, or the functional may be wrong. Over the three modes of that frequency, La has 100% of the atoms' mean square displacement. Of the mean square motion between La and its nearest neighbours (La), 33% is along the bonds and the rest across them.", "The remaining notes are on the crystal's structure and ground state.", "Another structure of this formula, a measured one (COD 9008525) in space group P6_3/mmc, lies 102 meV per atom below the crystal.", "DFT often gives a metal weak moments that the real one lacks, so this one's may not be real."]}, "run_times": {"this_property": ["r²SCAN single point (1 atom, 6×6×6 k-mesh): 5 s on 4 vCPUs (AMD EPYC).", "r²SCAN relaxation, 2 runs (1 atom, 2 steps): 6 s (14×14×14 k-mesh) and 6 s (18×18×18 k-mesh) on 4 vCPUs (AMD EPYC).", "r²SCAN DFPT electron–phonon coupling with its ground state, Boltzmann resistivity and Eliashberg equations, stopped early after an imaginary phonon (1 atom, 12×12×12 k-mesh, 4×4×4 q-mesh): 22 s on 16 vCPUs (AMD EPYC).", "Together these used 7.0 vCPU-minutes."]}}